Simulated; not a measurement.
{"formula": "Ba(N3)Br", "space_group": "P2_1/m", "property": "electric field gradients and quadrupole couplings", "method": {"name": "r²SCAN", "program": "dft", "known_error": "In our tests on 74 crystals, 83 quadrupole couplings of various elements lay typically 10% from the measured ones, and within 25% four times in five, though small ones can be far off."}, "notes": ["The gradients are for atoms at rest. Vzz is the tensor's principal value of largest size. A coupling is the size of eQVzz/h, for the isotope's tabulated quadrupole moment Q (Stone, IAEA, INDC(NDS)-0833, 2021). A site's number counts its element's sites in the structure's order.", "The remaining notes are on the crystal's structure and ground state.", "r²SCAN makes azides too stable beside N₂. So an azide can seem stable though the real one would release energy by giving off N₂.", "The gap in r²SCAN is typically 20 to 30% too narrow, by our tests."], "values": {"sites": {"Ba": {"Vzz_1e21_V_per_m2": 0.69, "asymmetry": 0.03, "isotope": "137Ba", "quadrupole_coupling_size_MHz": 3.94, "highest_NQR_line_MHz": 1.97}, "N1": {"Vzz_1e21_V_per_m2": 4.93, "asymmetry": 0.15, "isotope": "14N", "quadrupole_coupling_size_MHz": 2.43, "highest_NQR_line_MHz": 1.92}, "N2": {"Vzz_1e21_V_per_m2": -1.27, "asymmetry": 0.33, "isotope": "14N", "quadrupole_coupling_size_MHz": 0.63, "highest_NQR_line_MHz": 0.524}, "N3": {"Vzz_1e21_V_per_m2": 3.43, "asymmetry": 0.05, "isotope": "14N", "quadrupole_coupling_size_MHz": 1.69, "highest_NQR_line_MHz": 1.29}, "Br": {"Vzz_1e21_V_per_m2": 4.3, "asymmetry": 0.48, "Vzz_axis": "at 61° to its shortest bond (to Ba)", "isotope": "79Br", "quadrupole_coupling_size_MHz": 32.1, "highest_NQR_line_MHz": 16.7}}}, "structure": {"cell": {"a": 5.712, "b": 4.57, "c": 8.107, "beta": 101}, "sites": [["Ba", "2e", 0.1812, 0.25, 0.2503], ["N", "2e", 0.1438, 0.25, 0.8825], ["N", "2e", 0.3472, 0.25, 0.8713], ["N", "2e", 0.5482, 0.25, 0.8618], ["Br", "2e", 0.7361, 0.25, 0.4457]], "relaxed_in": "r²SCAN", "starting_structure": "a calculated one, made by putting other elements into a structure from the Materials Project or the Crystallography Open Database and relaxing it with the learned potential PET-OMat"}, "ground_state": {"method": "r²SCAN", "program": "dft", "energy_above_hull_meV_per_atom": 30, "magnetic_order": "none"}, "notes_on_the_results": {"notes": ["By Löwdin's projections, Br's p orbital along the axis of Vzz holds 1.80 electrons, and the two across it 1.82 each on average. These counts move charge from anions to cations, so they compare only between sites with like neighbours, and to about 0.03 electron. In our tests an imbalance of under 0.2 electron followed the gradient poorly."]}, "run_times": {"this_property": ["r²SCAN single point with electric field gradients (10 atoms, 200 k-points): 12 s on 4 vCPUs (Intel Xeon).", "r²SCAN single point (10 atoms, 200 k-points): 12 s on 4 vCPUs (Intel Xeon).", "Together these used 96 vCPU-seconds."]}}